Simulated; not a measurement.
{"material": "amorphous SiO₂/largely crystalline HfO₂ with an oxide layer of 75% Lu and 25% V", "family": "dipole layers between amorphous silica and largely crystalline hafnia", "design": {"dopant": "Lu", "codopant": "V", "share": 25}, "added_cations_1e14_per_cm2": {"Lu": 5.44, "V": 1.81}, "method": "Learned potentials made this structure. NEP89 quenched the two films, and PET-MAD relaxed them, and then, with every mass set to 25 u, melted the middle of the stack at 5000 K, held it at 3200 K for 4.5 ps, cooled it to 1400 K in 9 ps and then to 100 K, and relaxed it. r²SCAN at 500 eV (PAW, Γ point, dipole correction) then relaxed it for up to 12 steps, towards 0.12 eV/Å. Atoms tagged 0 stayed where the potentials put them, and those tagged 2 moved as one body. The undoped stacks' and crystalline oxides' values were calculated beforehand in the DFT code, with the same PAW files. A threshold shift is the vacuum step of a blank, which is the same stack with a layer of HfO₂, less this stack's.", "check_against_measurements": "This method missed its check: for six elements, differences between mean shifts were 0.32 V off, where 0.25 was allowed and predicting no change gives 0.44. That supports a large change's direction, and not its size. The other quantities are unchecked. No measured shift was compared for Lu. No measured shift was compared for V.", "limits": "There is no silicon channel, gate metal or fixed charge, and the layer was put at the interface by hand. The potentials have no explicit long-range electrostatics. PET-MAD's energies favour large dipoles more than r²SCAN's do, so it probably exaggerates differences between layers. The slab's free faces can set its gap. The melt's height is fixed by an assumed volume for each oxide, which the added thickness mostly repeats.", "note": "This is one small glass. Its step scatters from glass to glass by 0.6 to 1.2 V, depending on the layer, so only the mean of many is a prediction. A state's shares are as the DFT code divides it among the atoms, and another division would give other shares.", "zero_of_the_shifts": "The blank only adds HfO₂ to HfO₂, which should shift nothing, yet its vacuum step lies 0.26 ± 0.05 V from that of the stack with no layer, for an unknown cause. So the zero of these shifts is unsure by about that much, and those from the blank were mostly more negative than the measured ones. This layer's mean shift is negative from the blank and positive from the stack with no layer, so the calculation doesn't show which way it moves a threshold.", "threshold_shift_of_all_cells_V": {"mean": -0.107, "standard_error": 0.081, "cells": 127, "mean_from_the_stack_with_no_layer": 0.166}, "r2SCAN": {"vacuum_step_hafnia_less_silica_eV": -1.935, "slab_gap_eV": 2.165, "highest_filled_state_shares": {"O": 0.92, "Si": 0.0, "Hf": 0.05, "Lu": 0.03, "V": 0.0}, "lowest_empty_state_shares": {"O": 0.29, "Si": 0.0, "Hf": 0.03, "Lu": 0.01, "V": 0.67}, "threshold_shift_V": 0.64, "largest_force_left_eV_per_angstrom": 0.07, "dopants": {"Lu": {"effective_coordination_number": 5.39, "oxygen_bond_angstrom": 2.226, "share_of_its_oxygens_on_Si": 0.41, "share_of_its_oxygens_on_Hf": 0.59}, "V": {"effective_coordination_number": 3.92, "oxygen_bond_angstrom": 1.714, "share_of_its_oxygens_on_Si": 0.25, "share_of_its_oxygens_on_Hf": 0.5}}, "Si_O_Si_bridges": 39, "oxygens_on_one_Si": 18, "O_O_bonds": 0}, "structure_from_the_learned_potentials": {"cell_angstrom": [10.5, 10.5, 29.0], "elements": "O O Si O O O O Si O O O Si O O O Si O Si Si O O O O O O O Si O Si Si O O O Si O O Si O Si O Si O O O O Si O O Si O Si O O O O Si O O Si O O Si Si O O Si Si O Si Si O O O O Hf O O O O O O O O O Hf Hf O Hf Hf O O Hf O Hf O O O Hf O Hf Hf O O O O O O Hf Hf O O O Hf Hf O O Hf O Hf O O Hf O O O Hf O O O O Hf Hf O Hf O O O Hf O O O O Hf Hf Lu O V O Lu O O O O O O O O Lu Lu V O O O Lu O Lu", "tags": "1000100110000110010010110010011010101111100110011111001110000100111100112212111222122212111221121121212122212211121212112222122111122211211121211111111111111111111111", "positions_angstrom": [[6.364, 9.038, 9.792], [10.329, 9.98, 5.345], [3.38, 1.358, 6.048], [6.757, 5.049, 8.241], [0.906, 9.344, 9.776], [6.169, 8.656, 5.544], [4.841, 9.188, 7.727], [2.258, 9.196, 10.686], [6.906, 4.289, 12.853], [3.032, 5.545, 5.119], [8.821, 7.913, 5.42], [7.364, 7.682, 6.088], [7.902, 3.769, 6.272], [8.616, 7.541, 10.04], [2.979, 2.348, 10.251], [0.332, 0.782, 6.163], [10.494, 8.426, 7.453], [4.092, 2.114, 9.075], [10.331, 9.633, 8.542], [9.469, 2.91, 8.269], [8.846, 4.961, 10.012], [4.723, 3.605, 8.869], [5.728, 5.691, 10.556], [4.998, 0.8, 9.521], [10.488, 4.592, 6.564], [1.016, 7.548, 5.154], [9.917, 3.766, 9.59], [3.54, 8.05, 5.782], [9.413, 3.357, 6.708], [6.311, 5.245, 18.978], [10.052, 4.448, 13.302], [0.295, 0.471, 7.766], [9.96, 2.853, 10.914], [10.304, 8.426, 5.823], [2.191, 7.952, 11.744], [1.853, 0.997, 5.727], [2.655, 0.473, 13.158], [7.712, 4.638, 18.422], [7.311, 8.285, 14.803], [6.535, 1.834, 12.789], [2.952, 3.022, 11.723], [9.912, 2.078, 5.841], [6.963, 6.157, 5.784], [6.613, 3.238, 10.48], [0.789, 4.542, 9.027], [3.625, 4.202, 5.886], [1.872, 6.428, 7.285], [2.542, 10.458, 11.629], [7.755, 8.526, 9.114], [3.637, 9.001, 9.877], [5.969, 4.476, 9.546], [2.485, 2.07, 12.934], [3.558, 1.579, 7.655], [3.666, 2.724, 5.196], [4.47, 3.437, 12.162], [4.96, 9.686, 9.249], [4.043, 0.163, 13.949], [4.324, 0.111, 5.581], [2.386, 6.914, 5.801], [5.187, 4.408, 6.253], [7.48, 7.823, 7.687], [9.088, 6.288, 10.928], [4.714, 9.126, 6.125], [2.556, 3.998, 7.109], [1.343, 10.408, 13.889], [0.747, 5.103, 12.419], [6.064, 3.159, 12.021], [1.966, 4.29, 11.781], [6.7, 4.818, 6.63], [1.29, 4.928, 7.521], [0.175, 6.15, 11.31], [8.782, 9.79, 8.969], [6.297, 5.736, 23.816], [1.046, 8.49, 22.056], [3.144, 5.151, 18.038], [1.038, 5.762, 21.864], [9.889, 9.17, 20.267], [9.608, 6.727, 19.309], [6.008, 4.09, 20.132], [4.55, 8.492, 22.044], [4.549, 0.517, 21.859], [6.297, 0.486, 23.812], [4.957, 8.708, 17.963], [2.794, 5.738, 23.81], [9.799, 9.61, 22.353], [8.045, 1.773, 23.449], [1.242, 4.44, 18.477], [8.045, 7.022, 23.446], [8.648, 2.034, 16.178], [6.245, 9.247, 20.204], [1.367, 1.297, 18.392], [4.546, 1.775, 23.442], [4.545, 3.241, 22.053], [4.582, 2.361, 19.976], [6.48, 1.583, 19.722], [9.796, 8.175, 23.881], [2.76, 3.299, 20.427], [8.159, 2.664, 19.399], [6.294, 8.177, 23.868], [0.936, 2.773, 19.722], [4.546, 7.027, 23.437], [0.781, 8.728, 18.089], [6.294, 2.927, 23.877], [2.418, 6.782, 16.915], [1.042, 3.238, 22.053], [9.794, 5.733, 23.816], [8.052, 8.487, 22.056], [3.191, 1.312, 17.282], [9.792, 4.357, 22.346], [9.793, 2.925, 23.874], [3.853, 3.121, 18.217], [9.754, 3.955, 20.176], [10.09, 10.141, 14.633], [2.793, 4.358, 22.346], [7.942, 1.14, 17.858], [2.8, 8.177, 23.867], [4.526, 8.018, 19.74], [9.8, 0.485, 23.825], [9.885, 10.41, 18.523], [3.348, 2.418, 15.71], [2.794, 2.926, 23.873], [2.799, 9.61, 22.342], [8.052, 0.511, 21.868], [4.548, 5.762, 21.86], [0.429, 8.276, 15.435], [1.045, 1.774, 23.445], [2.801, 0.486, 23.81], [5.12, 5.44, 17.922], [9.71, 1.437, 19.827], [6.972, 2.684, 15.619], [6.201, 10.392, 18.266], [6.296, 4.358, 22.347], [8.043, 3.234, 22.053], [1.043, 7.024, 23.445], [8.133, 9.239, 18.415], [3.068, 8.038, 14.538], [8.044, 5.761, 21.864], [9.784, 5.092, 18.075], [10.063, 5.633, 16.306], [2.837, 8.963, 20.258], [1.042, 0.515, 21.864], [3.084, 6.453, 19.511], [6.303, 9.61, 22.342], [8.13, 7.98, 19.911], [9.615, 6.493, 14.481], [7.704, 6.78, 15.218], [2.75, 7.124, 13.192], [8.714, 8.821, 14.055], [6.235, 6.304, 12.513], [5.1, 0.615, 16.572], [2.668, 9.72, 16.549], [5.985, 8.145, 13.852], [6.84, 9.349, 15.938], [1.343, 6.105, 13.607], [9.928, 0.257, 16.492], [4.274, 0.67, 18.977], [9.49, 3.089, 17.661], [5.183, 1.93, 14.774], [4.693, 9.186, 15.482], [1.66, 8.315, 16.639], [6.468, 6.723, 19.661], [9.29, 1.492, 14.249], [4.06, 6.2, 12.911], [8.749, 2.874, 12.651], [8.365, 6.49, 12.353], [1.144, 7.611, 20.006]]}, "structure_after_r2SCAN": {"cell_angstrom": [10.5, 10.5, 29.0], "elements": "O O Si O O O O Si O O O Si O O O Si O Si Si O O O O O O O Si O Si Si O O O Si O O Si O Si O Si O O O O Si O O Si O Si O O O O Si O O Si O O Si Si O O Si Si O Si Si O O O O Hf O O O O O O O O O Hf Hf O Hf Hf O O Hf O Hf O O O Hf O Hf Hf O O O O O O Hf Hf O O O Hf Hf O O Hf O Hf O O Hf O O O Hf O O O O Hf Hf O Hf O O O Hf O O O O Hf Hf Lu O V O Lu O O O O O O O O Lu Lu V O O O Lu O Lu", "tags": "1000100110000110010010110010011010101111100110011111001110000100111100112212111222122212111221121121212122212211121212112222122111122211211121211111111111111111111111", "positions_angstrom": [[6.368, 9.057, 9.792], [10.329, 9.98, 5.345], [3.38, 1.358, 6.048], [6.757, 5.049, 8.241], [0.895, 9.3, 9.76], [6.169, 8.656, 5.544], [4.841, 9.188, 7.727], [2.259, 9.155, 10.638], [6.728, 4.307, 12.876], [3.032, 5.545, 5.119], [8.821, 7.913, 5.42], [7.364, 7.682, 6.088], [7.902, 3.769, 6.272], [8.599, 7.517, 9.992], [2.908, 2.381, 10.182], [0.332, 0.782, 6.163], [10.494, 8.426, 7.453], [4.073, 2.118, 9.068], [10.331, 9.633, 8.542], [9.469, 2.91, 8.269], [8.827, 4.906, 10.024], [4.723, 3.605, 8.869], [5.667, 5.696, 10.543], [4.963, 0.802, 9.543], [10.488, 4.592, 6.564], [1.016, 7.548, 5.154], [9.939, 3.756, 9.571], [3.54, 8.05, 5.782], [9.413, 3.357, 6.708], [6.068, 5.175, 18.745], [9.952, 4.442, 13.198], [0.295, 0.471, 7.766], [10.021, 2.822, 10.872], [10.304, 8.426, 5.823], [2.195, 7.917, 11.71], [1.853, 0.997, 5.727], [2.495, 0.498, 13.03], [7.484, 4.554, 18.23], [7.132, 8.41, 14.625], [6.501, 1.829, 12.728], [2.829, 3.021, 11.66], [9.912, 2.078, 5.841], [6.963, 6.157, 5.784], [6.588, 3.264, 10.493], [0.785, 4.566, 9.029], [3.625, 4.202, 5.886], [1.872, 6.428, 7.285], [2.516, 10.463, 11.516], [7.747, 8.541, 9.102], [3.648, 8.954, 9.857], [5.948, 4.49, 9.533], [2.218, 2.08, 12.808], [3.558, 1.579, 7.655], [3.666, 2.724, 5.196], [4.36, 3.299, 12.185], [4.955, 9.686, 9.247], [3.879, 0.252, 13.842], [4.324, 0.111, 5.581], [2.386, 6.914, 5.801], [5.187, 4.408, 6.253], [7.48, 7.823, 7.687], [9.036, 6.27, 10.884], [4.714, 9.126, 6.125], [2.556, 3.998, 7.109], [1.201, 10.359, 13.723], [0.68, 5.099, 12.375], [5.972, 3.154, 12.008], [1.937, 4.358, 11.721], [6.7, 4.818, 6.63], [1.29, 4.928, 7.521], [0.112, 6.182, 11.301], [8.784, 9.797, 8.978], [6.034, 5.66, 23.598], [0.784, 8.414, 21.837], [2.915, 5.123, 17.793], [0.776, 5.686, 21.646], [9.636, 9.107, 20.057], [9.367, 6.69, 19.098], [5.741, 4.049, 19.917], [4.288, 8.416, 21.825], [4.287, 0.441, 21.64], [6.035, 0.41, 23.593], [4.745, 8.7, 17.712], [2.532, 5.661, 23.591], [9.537, 9.534, 22.134], [7.782, 1.697, 23.23], [1.012, 4.476, 18.312], [7.783, 6.946, 23.227], [8.514, 2.024, 16.036], [6.0, 9.191, 19.989], [1.138, 1.28, 18.17], [4.284, 1.698, 23.224], [4.283, 3.164, 21.835], [4.328, 2.304, 19.776], [6.237, 1.54, 19.503], [9.534, 8.098, 23.662], [2.491, 3.207, 20.233], [7.938, 2.608, 19.249], [6.032, 8.101, 23.649], [0.68, 2.748, 19.473], [4.284, 6.951, 23.219], [0.556, 8.694, 17.882], [6.032, 2.851, 23.658], [2.172, 6.778, 16.727], [0.78, 3.162, 21.834], [9.531, 5.657, 23.598], [7.79, 8.411, 21.837], [2.965, 1.318, 17.086], [9.529, 4.28, 22.127], [9.531, 2.849, 23.655], [3.592, 3.094, 18.054], [9.501, 3.922, 19.991], [9.928, 10.163, 14.441], [2.531, 4.282, 22.127], [7.783, 1.106, 17.707], [2.537, 8.1, 23.648], [4.288, 8.017, 19.487], [9.537, 0.408, 23.606], [9.649, 10.362, 18.34], [3.152, 2.485, 15.552], [2.532, 2.85, 23.654], [2.537, 9.533, 22.123], [7.79, 0.435, 21.649], [4.285, 5.686, 21.642], [0.218, 8.263, 15.236], [0.782, 1.697, 23.226], [2.538, 0.409, 23.591], [4.901, 5.341, 17.659], [9.498, 1.384, 19.665], [6.833, 2.682, 15.549], [6.003, 10.391, 18.048], [6.034, 4.282, 22.129], [7.78, 3.157, 21.834], [0.781, 6.948, 23.226], [7.895, 9.193, 18.21], [2.913, 8.027, 14.506], [7.781, 5.685, 21.645], [9.54, 5.052, 17.889], [9.766, 5.537, 16.097], [2.582, 8.908, 20.034], [0.78, 0.439, 21.645], [2.897, 6.412, 19.272], [6.041, 9.533, 22.124], [7.873, 7.929, 19.688], [9.424, 6.516, 14.317], [7.493, 6.886, 15.006], [2.672, 7.073, 13.17], [8.506, 8.926, 13.839], [6.125, 6.333, 12.51], [4.906, 0.674, 16.406], [2.451, 9.748, 16.374], [5.794, 8.277, 13.689], [6.68, 9.454, 15.782], [1.26, 6.081, 13.587], [9.715, 0.205, 16.308], [4.032, 0.622, 18.772], [9.369, 3.027, 17.545], [5.026, 2.024, 14.644], [4.519, 9.251, 15.336], [1.46, 8.325, 16.432], [6.224, 6.666, 19.402], [9.195, 1.535, 14.105], [3.981, 6.111, 12.979], [8.663, 2.877, 12.498], [8.264, 6.463, 12.283], [0.906, 7.537, 19.783]]}, "run_times": ["melt and quench of 2 cells with the learned potential PET-MAD, 64 runs (166 atoms): 2,154 to 5,784 s each on 4 vCPUs (AMD EPYC, Intel Xeon).", "r²SCAN relaxation, 128 runs (166 atoms): 105 to 1,331 s each on 16 vCPUs (AMD EPYC, Intel Xeon).", "HSE06 single point, 4 runs (166 atoms): 448 to 877 s each on 16 vCPUs (AMD EPYC, Intel Xeon)."]}